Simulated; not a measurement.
{"formula": "SrIn2TiF8", "space_group": "P2/m", "property": "surface energy and band edges", "of": {"face": "(1 0 0)", "termination": "half a plane of In, with F at 0.16 Å beneath it as cut"}, "method": {"name": "r²SCAN+U+rVV10 (U = 1.4 eV on Ti) on a slab", "program": "dft"}, "notes": ["The cut leaves half of one plane on each side, and a face that ends in a whole plane can have very different values.", "The cut breaks 13.1 In–F (2.50 to 2.79 Å) and 4.4 Sr–F (2.89 Å) bonds per nm², for the two new faces together.", "With a U, the d or f electrons at a face may have several states, and no other was sought.", "The slab is bare and stoichiometric. A learned potential (PET-OMat) chose its cut and starting positions, from which r²SCAN+U+rVV10 relaxed it.", "The remaining notes are on the crystal's structure and ground state.", "In our tests on five chlorides and bromides, the gap in r²SCAN with a U was up to 1.5 eV too narrow. We have tested no fluoride, whose gap may be several eV too narrow."], "caution": "Some of these results are doubtful; see the notes after them.", "values": {"surface_energy_J_per_m2": null, "ionisation_energy_eV": null, "electron_affinity_eV": null}, "structure": {"cell": {"a": 4.404, "b": 7.228, "c": 6.356, "beta": 94.03}, "sites": [["Sr", "1a", 0, 0, 0], ["In", "2l", 0.5, 0.2577, 0.5], ["Ti", "1b", 0, 0.5, 0], ["F", "2m", 0.4625, 0, 0.2362], ["F", "2n", 0.358, 0.5, 0.1664], ["F", "4o", 0.119, 0.3024, 0.8245]], "relaxed_in": "r²SCAN+U+rVV10 (U = 1.4 eV on Ti)", "starting_structure": "a calculated one from the Alexandria database", "slab": {"atoms": 36, "thickness_A": 13.2, "surface_cell": {"a": 6.36, "b": 7.23, "gamma": 90.0}}}, "ground_state": {"method": "r²SCAN+U+rVV10", "program": "dft", "energy_above_hull_meV_per_atom": 143, "magnetic_order": "none"}, "notes_on_the_results": {"notes": ["More than 3.5 Å below the face, neighbouring atoms move 1.9 Å against each other as the slab relaxes, so it may no longer be a piece of this crystal. The relaxed slab lies lower in energy than the crystal. So its figures are unreliable, and none is given as a value.", "The remaining notes are on the crystal's structure and ground state.", "The crystal's strongest bonds, judged by their lengths, formed layers before its relaxation, and now form a three-dimensional network."], "on_the_method": {"known_error": "None applies, since it gives no value."}}, "run_times": {"this_property": ["The learned potential PET-OMat, first guess at the structure, which DFT may not use (12 atoms): 11 s on 4 vCPUs (AMD EPYC).", "The learned potential PET-OMat, screening and relaxations of candidate slabs, 4 runs (at most 128 atoms): from 3.8 min (1 face) to 13 min (14 faces) on 16 vCPUs, summing to 26 min.", "r²SCAN+U+rVV10 relaxation in a fixed cell, 3 runs (cell with vacuum): from 56 s (36 atoms, 12 k-points, 16 steps) to 4.9 min (72 atoms, 4 k-points, 28 steps) on 16 vCPUs, summing to 7.4 min.", "r²SCAN+U+rVV10 single point, 4 runs: from 7 s (24 atoms, 54 k-points) to 36 s (72 atoms, 9 k-points, cell with vacuum) on 16 vCPUs, summing to 1.7 min.", "r²SCAN+U+rVV10 single point, 2 runs (12 atoms): 15 s (72 k-points) and 16 s (60 k-points) on 4 vCPUs (Intel Xeon).", "r²SCAN+U+rVV10 single point with band energies, 2 runs (12 atoms, bands at 1 k-point): 11 s (45 k-points) and 14 s (72 k-points) on 4 vCPUs (Intel Xeon).", "HSE06 single point with band energies (12 atoms, 72 k-points, bands at 1 k-point): 19 s on 16 vCPUs (Intel Xeon).", "Together these used 9.4 vCPU-hours.", "These runs were for 3 cuts of its faces together."]}}